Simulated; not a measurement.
{"formula": "AgSbF6", "space_group": "Ia-3", "property": "point defect", "of": {"defect": "O on F's site"}, "method": {"name": "HSE06 supercell at one k-point, with the atoms held where r²SCAN left them after a search in PBEsol, and corrected for its size", "program": "VASP 6.6.1, with our DFT code for the band gap and the permittivities, and pydefect 0.10.1 for the correction", "known_error": "Only two deep acceptors' levels were checked, which were 0.06 and 0.13 eV deeper than measured; it binds localised holes less deeply than our study in r²SCAN, by up to 2 eV in the widest gaps."}, "notes": ["Only the nearest neighbours are listed, so longer bonds may be left out.", "The remaining notes are on the crystal's structure and ground state.", "r²SCAN puts Cu's and Ag's filled d levels too high, so such a compound's gap is typically 1 to 2 eV too narrow, and can close.", "With spin–orbit coupling a gap in r²SCAN is usually too narrow, so it needn't be nearer the real one than the gap without."], "caution": "Some of these results are doubtful; see the notes after them.", "structure": {"cell": {"a": 9.72}, "sites": [["Ag", "8a", 0, 0, 0], ["Sb", "8b", 0.25, 0.25, 0.25], ["F", "48e", 0.1039, 0.1361, 0.3118]], "relaxed_in": "r²SCAN", "starting_structure": "a measured one from the Crystallography Open Database"}, "values": {"host_band_gap_eV": 3.73, "stable_charges": [0, -1], "further_charges_may_be_stable": true, "transition_levels": [{"charges": "0/-1", "above_valence_band_eV": 1.67, "below_conduction_band_eV": 2.07}]}, "ground_state": {"method": "r²SCAN", "program": "our DFT code", "energy_above_hull_meV_per_atom": 0, "magnetic_order": "none"}, "notes_on_the_results": {"notes": ["Charges from +1 to −1 were calculated, in a supercell of 64 atoms whose images lie 9.7 Å apart. There, at one mean-value k-point, away from Γ, VASP relaxed ten defect structures with PBEsol, and then, with r²SCAN, the best at each charge that the defect held. A relaxation stops, often at its first step in the second functional, once it is predicted to gain under 4 meV more in the first or 8 meV in the second, and that gain is counted. One that runs out of steps may have up to 50 meV left. The size correction (after Kumagai and Oba) uses a static permittivity taken as 10.2. In our DFT code's perturbation theory with r²SCAN a polar vibration is too near zero in frequency to fix the permittivity, and that vibration is taken as real and very soft.", "VASP then ran HSE06 on three of the defect's structures and on the perfect cell, with the atoms held. Those are the states that were stable in r²SCAN or might become so, and the hybrid hasn't tested any other charge. The valence-band top is the perfect cell's highest level, moved by r²SCAN's step from its k-point to the true top, and the gap of 3.7 eV is HSE06's by our DFT code. These values leave out spin–orbit coupling, which narrows the ground state's gap by 0.15 eV.", "As the Fermi level rises through the gap, the defect's charge goes from 0 to −1. (0/−1) lies 1.67 eV above the valence-band top and 2.07 eV below the conduction-band bottom. No positive state was found to be stable in the gap (but no starting structure put a second hole into the first one's distortion).", "Counting from the valence-band top, the study from r²SCAN's energies, in the same gap, has (0/−1) at 2.30 eV. That study's energy at a charge of 0 isn't plain r²SCAN's, whose self-interaction tends to spread a carrier. The trapped hole's energy is taken from its orbital, as calculated in the same structure without that carrier.", "At a charge of −1, it has 1 Sb at 1.86 Å and 1 Ag at 2.21 Å, where F had 1 Sb at 1.90 Å, and lies 0.4 Å off the site, and one Ag atom has moved 0.8 Å towards the defect's site. At a charge of 0, with one unpaired electron and 93% of the atoms' spin on one O and two Ag, it has 1 Sb at 1.92 Å and 2 Ag at 2.14 to 2.22 Å, where F had 1 Sb at 1.90 Å, and lies 0.5 Å off the site, and one Ag atom has moved 0.9 Å towards the defect's site.", "At a charge of 0, HSE06 leaves a force of 0.9 eV/Å, net of any in the perfect cell, on an atom, so that state might gain up to some tenths of an eV by relaxing. With self-interaction taken out, the study in r²SCAN traps a hole 2.30 eV from the valence-band top, at a charge of 0. Methods can differ by half an eV or more on such a carrier, even on one structure.", "HSE06 often makes so wide a gap too narrow, by a few tenths of an eV or, in the widest, by over 2 eV, so levels may lie further from one edge or both than is given, and one just inside the true gap may be missed.", "The remaining notes are on the crystal's structure and ground state.", "Learned potentials relaxed some other structures of this formula and put them higher, and DFT didn't calculate them, so one may still be lower.", "The ground state's band edges weren't searched for again with spin–orbit coupling, so its gap with that may be too wide."]}, "run_times": {"this_property": ["Our DFT code, r²SCAN single point (32 atoms, 5×5×5 k-mesh): 13 s on 16 vCPUs (Intel Xeon).", "Our DFT code, HSE06 single point (32 atoms, 3×3×3 k-mesh): 46 s on 16 vCPUs (Intel Xeon).", "Our DFT code, r²SCAN single point with band energies (32 atoms, 4×4×4 k-mesh, bands at 4 k-points): 21 s on 4 vCPUs (Intel Xeon).", "Our DFT code, r²SCAN DFPT Γ-point phonons, permittivity and Born charges with their ground state (32 atoms, 32 k-points, further k-points of its own for the field's response): 2.2 min on 16 vCPUs (AMD EPYC).", "pydefect, finite-size charge corrections, 15 runs: 1 to 5 s each on 4 vCPUs, summing to 41 s.", "Its runs, timed or not, include those on the perfect crystal, and the semilocal search for the defect's structures."]}}